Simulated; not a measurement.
{"material": "amorphous Ti₀.₆Ca₀.₄O₁.₆ on monolayer MoS₂", "family": "amorphous insulators on monolayer channels", "design": {"channel": "MoS2", "host": "Ti", "guest": "Ca", "share": 0.4, "nitrogen": 0}, "what": "one periodic stack of amorphous Ti₀.₆Ca₀.₄O₁.₆ and monolayer MoS₂, with two interfaces", "formula": "Ca18Mo12Ti27H8O76S24", "method": "A stack is periodic, with one perfect trigonal prismatic sheet of 12 formula units between the two faces of a film of the insulator. The film was melted and quenched alone by the learned potential PET-MAD, with every mass set to 25 u, and four hydrogens on each face, which extra anions balance (two H₂O in an oxide). Restraints kept it within 21 Å, the anions apart, and each hydrogen on an anion near its face. That potential, with D3's dispersion, laid the sheet on the film and set the stack's height. Then r²SCAN+rVV10 relaxed its atoms for up to about eight steps at Γ, and r²SCAN at one other k-point lined up the sheet and the film's middle by the potentials at their atoms. The insulator's edges are medians over 6 cells of the glass alone, which PET-MAD quenched and r²SCAN relaxed. They are from PBE0 with 1/ε∞ of exact exchange, in one snapshot of PET-MAD's zero-point and 300 K vibrations. The sheet is cut from the 2H crystal, as r²SCAN+rVV10 relaxes that. Its edges are the free sheet's in HSE06, each moved as spin–orbit coupling moves r²SCAN's. The code is our DFT code, but for the crystal, the spin–orbit shifts and the glass's ε∞, which are VASP's.", "check_against_measurements": {"summary": "This method failed its check, against 20 barriers for holes by photoemission on MoS₂ and WS₂ of one or more layers. A change of insulator was 1.31 eV off (root mean square), where 0.5 was allowed and predicting no change gives 1.28. The values were 1.0 eV off, and the worst, one each of TiO₂ and ZnO, 2.5 eV. Three changes of channel on silica were 0.95 eV off, against 0.57. Six conduction edges by internal photoemission were from 0.4 eV too low to 1.4 eV too high. These figures are from before hydrogen was tethered to the anions in the melt. The channel's gap, which the barrier for electrons subtracts, is unchecked, as are the density, the permittivity and the bonds.", "properties": {}}, "caveats": ["The barriers rest on the dipoles of the film's faces, which the potential and the assumed amount of hydrogen set, and the standard errors leave that out. The potential feels no long-range field, and nothing keeps a film unpolarised. So a stack's barriers are for the film's middle, between faces whose own can differ by 2 eV. An insulator that is grown on a sheet may meet it quite differently, and its screening of the sheet's gap isn't included.", "A stack has a gap if r²SCAN gives it over 0.3 eV at its one k-point. The others are averaged in, and the mean is unsound if they are the majority.", "By our own rule, a cell is partly crystallised if its cations' strongest Bragg peak is over half a perfect crystal's. Glassy ones have 0.15 to 0.4 of it, and some lie between.", "The hybrid's gaps of these glasses can miss those of real films by about 2 eV either way. Silica's is 9.9 eV against a measured 8.9 (Afanas'ev and Stesmans, 2000).", "The quick quench leaves defects in some films, such as molecules of water, or silicon with under four anions."], "against_photoemission": "This very pair wasn't compared. In the check's TiO₂ on monolayer MoS₂, the barrier for holes is within 0.1 eV of one group's measured value. In the check's TiO₂ on multilayer MoS₂, the barrier for holes is 2.49 eV above one group's measured value. Those two groups' measurements conflict by about 2.5 eV, once the calculated change with thickness is allowed for. This design may miss by another amount.", "this_stack": {"electron_barrier_ev": 1.897, "hole_barrier_ev": 1.503, "r2scan_gap_at_one_k_point_ev": 2.103}, "mean_of_all_stacks": {"electron_barrier_ev": 2.148, "hole_barrier_ev": 1.252, "percent_with_a_gap": 100.0}, "partly_crystallised": false, "strongest_bragg_peak_of_the_cations": 0.202, "closest_pair_across_without_hydrogen": {"atoms": "S–Ti", "angstrom": 2.8}, "hydrogens_on_no_anion": 0, "oxygens_with_two_or_more_hydrogens": 0, "quench_ps": 15.3, "structure_from_learned_potential": {"lattice_angstrom": [[11.0, 0.0, 0.0], [-5.5, 9.526, 0.0], [0.0, 0.0, 26.805]], "sites_fractional": [["Mo", 0.1577, 0.6386, 0.0617], ["S", 0.822, 0.3028, 0.0038], ["S", 0.8245, 0.3048, 0.1198], ["Mo", 0.3249, 0.9705, 0.0616], ["S", 0.9908, 0.6373, 0.0035], ["S", 0.9905, 0.638, 0.1194], ["Mo", 0.1565, 0.1369, 0.0606], ["S", 0.8239, 0.8044, 0.0034], ["S", 0.8239, 0.8047, 0.1194], ["Mo", 0.3248, 0.4712, 0.0613], ["S", 0.9897, 0.1372, 0.003], ["S", 0.9908, 0.1374, 0.119], ["Mo", 0.4914, 0.8046, 0.062], ["S", 0.1577, 0.4714, 0.0037], ["S", 0.1567, 0.4701, 0.1185], ["Mo", 0.4908, 0.3036, 0.0614], ["S", 0.1561, 0.9671, 0.0038], ["S", 0.1565, 0.9708, 0.1188], ["Mo", 0.6578, 0.6381, 0.0614], ["S", 0.3244, 0.3044, 0.0035], ["S", 0.3231, 0.3035, 0.1188], ["Mo", 0.824, 0.9707, 0.0614], ["S", 0.4911, 0.6384, 0.0035], ["S", 0.4907, 0.6373, 0.1195], ["Mo", 0.6578, 0.1376, 0.0622], ["S", 0.3257, 0.8041, 0.0043], ["S", 0.3245, 0.8054, 0.1199], ["Mo", 0.824, 0.4703, 0.0615], ["S", 0.4926, 0.1372, 0.0041], ["S", 0.4906, 0.1379, 0.1198], ["Mo", 0.9889, 0.8027, 0.0614], ["S", 0.6574, 0.4706, 0.0035], ["S", 0.6572, 0.4711, 0.1194], ["Mo", 0.9891, 0.3031, 0.0611], ["S", 0.6574, 0.9717, 0.0039], ["S", 0.6585, 0.9713, 0.1199], ["O", 0.6755, 0.615, 0.452], ["Ca", 0.9747, 0.71, 0.7932], ["O", 0.9574, 0.7754, 0.558], ["O", 0.9674, 0.9262, 0.4747], ["O", 0.7451, 0.0708, 0.298], ["O", 0.6364, 0.9962, 0.6668], ["O", 0.1866, 0.8532, 0.7498], ["O", 0.2913, 0.8316, 0.8984], ["O", 0.8068, 0.6382, 0.3614], ["O", 0.1772, 0.6465, 0.5562], ["Ti", 0.9954, 0.7054, 0.376], ["Ti", 0.0858, 0.1771, 0.6215], ["Ca", 0.3088, 0.7857, 0.814], ["O", 0.1381, 0.1759, 0.426], ["Ca", 0.2803, 0.4089, 0.8159], ["O", 0.5269, 0.9201, 0.5679], ["O", 0.0059, 0.0899, 0.5638], ["O", 0.3588, 0.7151, 0.394], ["O", 0.3166, 0.1222, 0.707], ["Ca", 0.9929, 0.6076, 0.509], ["O", 0.5551, 0.6615, 0.2437], ["O", 0.7791, 0.6309, 0.7434], ["O", 0.7, 0.8796, 0.7578], ["Ti", 0.2618, 0.0454, 0.6465], ["Ti", 0.3662, 0.6138, 0.7321], ["O", 0.0661, 0.1545, 0.3142], ["O", 0.0738, 0.6014, 0.8349], ["Ti", 0.6377, 0.9484, 0.5174], ["Ca", 0.8026, 0.2319, 0.4366], ["O", 0.9792, 0.1841, 0.6757], ["Ti", 0.3514, 0.2362, 0.552], ["O", 0.687, 0.4765, 0.6543], ["O", 0.8464, 0.418, 0.7789], ["Ti", 0.3983, 0.2083, 0.8548], ["O", 0.1205, 0.7084, 0.3339], ["Ti", 0.4375, 0.6018, 0.3766], ["O", 0.5748, 0.2515, 0.8406], ["O", 0.0539, 0.3321, 0.7997], ["O", 0.6056, 0.7617, 0.3572], ["O", 0.9507, 0.3816, 0.9001], ["O", 0.6767, 0.3518, 0.4213], ["O", 0.5235, 0.03, 0.7802], ["Ca", 0.1333, 0.5335, 0.3783], ["O", 0.3015, 0.1076, 0.2932], ["Ti", 0.4076, 0.6731, 0.2677], ["O", 0.5286, 0.3378, 0.5354], ["O", 0.2748, 0.6281, 0.222], ["Ti", 0.1839, 0.3324, 0.4653], ["O", 0.2894, 0.469, 0.4216], ["Ti", 0.6678, 0.5036, 0.402], ["O", 0.2815, 0.8583, 0.4666], ["O", 0.4152, 0.8105, 0.7133], ["Ca", 0.3108, 0.8877, 0.5547], ["O", 0.3933, 0.1116, 0.5947], ["O", 0.0802, 0.0076, 0.6424], ["O", 0.7938, 0.0268, 0.386], ["O", 0.2809, 0.2566, 0.6191], ["Ca", 0.9015, 0.0925, 0.7866], ["Ca", 0.6753, 0.3105, 0.595], ["O", 0.9476, 0.3118, 0.3652], ["O", 0.792, 0.1734, 0.5977], ["O", 0.4036, 0.3765, 0.8787], ["Ca", 0.442, 0.3693, 0.6987], ["O", 0.7194, 0.8313, 0.5446], ["O", 0.2701, 0.0949, 0.5035], ["Ca", 0.5204, 0.5913, 0.5135], ["Ca", 0.9519, 0.7632, 0.6414], ["O", 0.9911, 0.6221, 0.6957], ["Ti", 0.902, 0.1509, 0.3376], ["O", 0.8495, 0.3796, 0.5354], ["Ti", 0.6131, 0.9348, 0.3396], ["O", 0.4612, 0.8467, 0.2924], ["Ti", 0.7764, 0.4644, 0.7076], ["O", 0.036, 0.3498, 0.4812], ["O", 0.3009, 0.3599, 0.517], ["O", 0.3145, 0.2271, 0.7965], ["O", 0.9987, 0.5983, 0.4252], ["O", 0.4079, 0.5994, 0.5828], ["O", 0.0134, 0.8149, 0.8791], ["O", 0.2145, 0.8593, 0.6434], ["O", 0.4964, 0.4598, 0.3735], ["O", 0.4135, 0.6411, 0.7956], ["Ca", 0.3101, 0.9352, 0.334], ["Ti", 0.7068, 0.7382, 0.7198], ["Ca", 0.5794, 0.791, 0.6231], ["O", 0.2777, 0.4222, 0.7275], ["Ti", 0.5895, 0.9544, 0.7341], ["Ti", 0.663, 0.2273, 0.7855], ["Ti", 0.2126, 0.9294, 0.8951], ["O", 0.0867, 0.3485, 0.5899], ["O", 0.2206, 0.5939, 0.6584], ["O", 0.3223, 0.1165, 0.9144], ["Ca", 0.0529, 0.4066, 0.7158], ["O", 0.7628, 0.151, 0.7392], ["Ti", 0.2274, 0.5454, 0.5939], ["O", 0.0535, 0.8889, 0.3917], ["Ti", 0.1852, 0.728, 0.7003], ["Ca", 0.4889, 0.1872, 0.4599], ["O", 0.8173, 0.1075, 0.5045], ["Ti", 0.1635, 0.0268, 0.4407], ["Ti", 0.9188, 0.2641, 0.5458], ["O", 0.3313, 0.541, 0.32], ["O", 0.1929, 0.6153, 0.7499], ["O", 0.3178, 0.0954, 0.401], ["O", 0.5166, 0.99, 0.379], ["Ti", 0.9119, 0.9036, 0.5376], ["Ti", 0.8025, 0.1655, 0.6669], ["O", 0.276, 0.9997, 0.8309], ["O", 0.7877, 0.1941, 0.8353], ["O", 0.7844, 0.8141, 0.6628], ["O", 0.5283, 0.6278, 0.6965], ["Ca", 0.2932, 0.2534, 0.3506], ["O", 0.8312, 0.3458, 0.6711], ["O", 0.5283, 0.7915, 0.4742], ["O", 0.5693, 0.0419, 0.474], ["Ti", 0.431, 0.8668, 0.4394], ["Ti", 0.9662, 0.4161, 0.831], ["O", 0.0383, 0.9858, 0.774], ["O", 0.611, 0.3152, 0.7357], ["Ca", 0.8053, 0.8324, 0.4116], ["Ti", 0.2149, 0.0376, 0.7682], ["H", 0.3187, 0.1242, 0.2581], ["H", 0.2341, 0.567, 0.1935], ["H", 0.0734, 0.0875, 0.2932], ["H", 0.6285, 0.6659, 0.2645], ["H", 0.006, 0.4664, 0.9188], ["H", 0.4061, 0.3854, 0.9144], ["H", 0.97, 0.7312, 0.8994], ["H", 0.7539, 0.185, 0.869]]}, "structure_after_r2scan": {"lattice_angstrom": [[11.0, 0.0, 0.0], [-5.5, 9.526, 0.0], [0.0, 0.0, 26.805]], "sites_fractional": [["Mo", 0.1866, 0.6088, 0.0623], ["S", 0.8517, 0.2725, 0.0043], ["S", 0.8525, 0.2745, 0.1207], ["Mo", 0.3538, 0.941, 0.0615], ["S", 0.0197, 0.6075, 0.0037], ["S", 0.0188, 0.6081, 0.1202], ["Mo", 0.1862, 0.1086, 0.0614], ["S", 0.8517, 0.7738, 0.0035], ["S", 0.8528, 0.7742, 0.1201], ["Mo", 0.353, 0.4419, 0.0629], ["S", 0.0189, 0.1083, 0.0034], ["S", 0.0198, 0.1074, 0.1202], ["Mo", 0.5199, 0.7744, 0.0624], ["S", 0.1862, 0.4415, 0.0042], ["S", 0.1853, 0.4413, 0.1206], ["Mo", 0.5192, 0.2742, 0.062], ["S", 0.1858, 0.9401, 0.0035], ["S", 0.1861, 0.9412, 0.1195], ["Mo", 0.6859, 0.6073, 0.062], ["S", 0.3537, 0.2777, 0.0045], ["S", 0.3522, 0.2736, 0.1205], ["Mo", 0.853, 0.941, 0.0619], ["S", 0.5188, 0.6074, 0.004], ["S", 0.5203, 0.608, 0.1206], ["Mo", 0.6859, 0.1074, 0.0626], ["S", 0.3542, 0.7736, 0.0041], ["S", 0.3538, 0.776, 0.1203], ["Mo", 0.8524, 0.4403, 0.0619], ["S", 0.5208, 0.1082, 0.0037], ["S", 0.5185, 0.1072, 0.1204], ["Mo", 0.0185, 0.7738, 0.0616], ["S", 0.6857, 0.4403, 0.0035], ["S", 0.686, 0.4407, 0.1202], ["Mo", 0.0187, 0.274, 0.0623], ["S", 0.6859, 0.9412, 0.004], ["S", 0.6868, 0.9409, 0.1207], ["O", 0.5824, 0.6005, 0.4311], ["Ca", 0.9809, 0.7356, 0.796], ["O", 0.9338, 0.7694, 0.5616], ["O", 0.9676, 0.8804, 0.4717], ["O", 0.7137, 0.0723, 0.3019], ["O", 0.642, 0.0202, 0.6656], ["O", 0.1949, 0.8715, 0.7525], ["O", 0.3093, 0.8493, 0.9007], ["O", 0.7996, 0.6528, 0.3647], ["O", 0.1938, 0.677, 0.5529], ["Ti", 0.9874, 0.6979, 0.3751], ["Ti", 0.0728, 0.1881, 0.6112], ["Ca", 0.3092, 0.8001, 0.8166], ["O", 0.118, 0.1412, 0.4332], ["Ca", 0.2739, 0.4188, 0.8219], ["O", 0.5416, 0.9223, 0.5731], ["O", 0.9868, 0.1022, 0.5517], ["O", 0.3385, 0.6825, 0.4058], ["O", 0.2889, 0.1325, 0.7062], ["Ca", 0.0207, 0.6639, 0.5047], ["O", 0.5253, 0.6795, 0.238], ["O", 0.7861, 0.6534, 0.7477], ["O", 0.6986, 0.8971, 0.7609], ["Ti", 0.245, 0.0601, 0.6442], ["Ti", 0.3681, 0.6276, 0.7395], ["O", 0.0357, 0.1455, 0.3173], ["O", 0.0742, 0.6164, 0.8368], ["Ti", 0.6265, 0.9589, 0.5158], ["Ca", 0.8426, 0.339, 0.438], ["O", 0.9801, 0.2056, 0.668], ["Ti", 0.356, 0.2454, 0.5509], ["O", 0.7259, 0.5294, 0.6525], ["O", 0.8499, 0.433, 0.7786], ["Ti", 0.4032, 0.22, 0.8558], ["O", 0.1015, 0.6907, 0.3309], ["Ti", 0.4309, 0.5922, 0.3781], ["O", 0.5789, 0.2712, 0.8386], ["O", 0.0492, 0.3438, 0.8057], ["O", 0.5834, 0.7594, 0.3525], ["O", 0.9134, 0.399, 0.9011], ["O", 0.6574, 0.3679, 0.4168], ["O", 0.5217, 0.0524, 0.7745], ["Ca", 0.1284, 0.5206, 0.3703], ["O", 0.2652, 0.0968, 0.293], ["Ti", 0.3793, 0.6815, 0.2691], ["O", 0.5365, 0.3474, 0.5357], ["O", 0.2352, 0.6312, 0.2263], ["Ti", 0.1753, 0.3118, 0.4616], ["O", 0.2652, 0.4189, 0.4073], ["Ti", 0.636, 0.5026, 0.3888], ["O", 0.2278, 0.8478, 0.4611], ["O", 0.4327, 0.817, 0.7103], ["Ca", 0.3369, 0.9205, 0.5567], ["O", 0.3898, 0.1259, 0.5983], ["O", 0.0622, 0.014, 0.6306], ["O", 0.7689, 0.0125, 0.3861], ["O", 0.2648, 0.2626, 0.6129], ["Ca", 0.8965, 0.1045, 0.7914], ["Ca", 0.7114, 0.372, 0.5921], ["O", 0.9266, 0.3116, 0.3646], ["O", 0.7941, 0.2118, 0.5945], ["O", 0.3975, 0.3818, 0.8816], ["Ca", 0.4266, 0.3704, 0.7127], ["O", 0.7283, 0.8441, 0.5245], ["O", 0.2776, 0.0947, 0.5065], ["Ca", 0.5069, 0.6023, 0.5129], ["Ca", 0.9341, 0.7708, 0.6437], ["O", 0.9936, 0.645, 0.7003], ["Ti", 0.8722, 0.1441, 0.3399], ["O", 0.8712, 0.4205, 0.5274], ["Ti", 0.5875, 0.93, 0.343], ["O", 0.4318, 0.8525, 0.2968], ["Ti", 0.7853, 0.4908, 0.7086], ["O", 0.0379, 0.348, 0.4771], ["O", 0.3079, 0.3638, 0.5105], ["O", 0.3227, 0.2448, 0.7962], ["O", 0.9844, 0.5799, 0.4229], ["O", 0.3998, 0.605, 0.5846], ["O", 0.0289, 0.8252, 0.8858], ["O", 0.2074, 0.8767, 0.6457], ["O", 0.483, 0.45, 0.3508], ["O", 0.4089, 0.6529, 0.8032], ["Ca", 0.2818, 0.9316, 0.3347], ["Ti", 0.703, 0.7505, 0.7247], ["Ca", 0.5501, 0.7897, 0.6342], ["O", 0.2693, 0.4356, 0.7346], ["Ti", 0.5979, 0.9776, 0.7326], ["Ti", 0.6661, 0.2453, 0.7831], ["Ti", 0.2282, 0.9452, 0.9003], ["O", 0.0844, 0.3641, 0.5819], ["O", 0.2048, 0.6073, 0.6557], ["O", 0.3452, 0.1317, 0.9175], ["Ca", 0.0523, 0.4195, 0.7195], ["O", 0.7724, 0.1712, 0.7388], ["Ti", 0.2201, 0.5598, 0.5916], ["O", 0.0754, 0.8871, 0.3848], ["Ti", 0.1835, 0.7432, 0.6993], ["Ca", 0.4935, 0.196, 0.461], ["O", 0.7766, 0.141, 0.4974], ["Ti", 0.1714, 0.0006, 0.4422], ["Ti", 0.9133, 0.2832, 0.5384], ["O", 0.3168, 0.5522, 0.3193], ["O", 0.1995, 0.636, 0.7501], ["O", 0.3226, 0.1016, 0.4029], ["O", 0.4827, 0.968, 0.3875], ["Ti", 0.9133, 0.9054, 0.5327], ["Ti", 0.8049, 0.1903, 0.663], ["O", 0.2769, 0.0163, 0.8343], ["O", 0.779, 0.2035, 0.8351], ["O", 0.7678, 0.8246, 0.6663], ["O", 0.5246, 0.6237, 0.7053], ["Ca", 0.2639, 0.2398, 0.3538], ["O", 0.8386, 0.3715, 0.6727], ["O", 0.5079, 0.7951, 0.4771], ["O", 0.4939, 0.0083, 0.4885], ["Ti", 0.3931, 0.8505, 0.4432], ["Ti", 0.9606, 0.4326, 0.8331], ["O", 0.0364, 0.9955, 0.7794], ["O", 0.6158, 0.3381, 0.7337], ["Ca", 0.7822, 0.8283, 0.4149], ["Ti", 0.2136, 0.0497, 0.7703], ["H", 0.2879, 0.1197, 0.2585], ["H", 0.1987, 0.5598, 0.2008], ["H", 0.0502, 0.0837, 0.2956], ["H", 0.597, 0.6734, 0.2566], ["H", 0.9647, 0.4844, 0.9201], ["H", 0.4068, 0.3902, 0.9173], ["H", 0.9971, 0.7326, 0.8994], ["H", 0.7431, 0.1987, 0.8683]]}, "definitions": "The barrier for holes is the channel's valence edge less the insulator's, and that for electrons is the insulator's conduction edge less the channel's. By our own rule, the glass's valence edge passes over one filled level for every 20 anions, which in oxides usually puts it 0.2 to 0.7 eV under the highest, and with nitrogen can put it further. Its conduction edge passes over up to as many empty levels that are spread over fewer than ten atoms.", "run_times": ["r²SCAN and HSE06 on the channel in our DFT code, 2 runs (3 to 12 atoms): 8 to 30 s each on 16 vCPUs (AMD EPYC, Intel Xeon).", "melt, quench and vibrations of the glass with PET-MAD, 6 runs (104 atoms): 1,650 to 1,858 s each on 4 vCPUs (AMD EPYC).", "r²SCAN relaxation of the glass in our DFT code, 6 runs (104 atoms): 216 to 1,390 s each on 16 vCPUs (AMD EPYC, Intel Xeon).", "levels of the glass in our DFT code, once with HSE06 and twice with dielectric-dependent PBE0, 6 runs (104 atoms): 281 to 527 s each on 16 vCPUs (AMD EPYC, Intel Xeon).", "melt and quench of the film with PET-MAD, 16 runs (129 atoms): 1,978 to 2,831 s each on 4 vCPUs (AMD EPYC).", "relaxation of the sheet on the film with PET-MAD and D3, 16 runs (165 atoms): 422 to 698 s each on 4 vCPUs (AMD EPYC).", "r²SCAN+rVV10 relaxation of the stack in our DFT code, 15 runs (165 atoms): 76 to 164 s each on 16 vCPUs (AMD EPYC, Intel Xeon).", "r²SCAN+rVV10 relaxation of the stack in our DFT code, with no result as it stopped with an error, 2 runs: 243 to 334 s each on 16 vCPUs (AMD EPYC)."]}